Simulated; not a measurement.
{"formula": "ScMg2", "space_group": "Cmcm", "property": "plasma frequency and Fermi velocity", "method": {"name": "r²SCAN", "program": "The DFT code and BoltzTraP2 26.3.1", "known_error": "In our tests on 28 metals, its plasma frequencies missed the measured ones by 13% in the median and were mostly too high, most of all in the magnets Fe and FeSn, at 1.7 and 2.6 times the measured."}, "notes": ["BoltzTraP2 interpolated the bands from 1701 irreducible k-points. The sums over the Fermi surface are at 300 K, without spin–orbit coupling. The plasma frequency is Drude's, unscreened. All electrons are taken to have one mean free path λ, which isn't calculated. Correlations that make electrons heavier are left out.", "These are the figures of the magnetic order that is given, and can change much with that order."], "caution": "The crystal's structure or ground state is in some doubt; see the notes after the results.", "structure": {"cell": {"a": 3.283, "b": 16.404, "c": 5.173}, "sites": [["Sc", "4c", 0, 0.0583, 0.25], ["Mg", "4c", 0, 0.3909, 0.25], ["Mg", "4c", 0, 0.7263, 0.25]], "relaxed_in": "r²SCAN", "starting_structure": "a calculated one from the Materials Project"}, "values": {"plasma_frequency_eV": 4.02, "rms_fermi_velocity_1e5_m_per_s": 4.27, "resistivity_times_mean_free_path_1e-16_ohm_m2": 14.5, "lowest_plasma_frequency_eV": 3.88, "highest_plasma_frequency_eV": 4.15, "resistivity_times_mean_free_path_along_best_axis_1e-16_ohm_m2": 12.6, "resistivity_times_mean_free_path_along_worst_axis_1e-16_ohm_m2": 15.7, "spin_polarisation_of_current_percent": -19}, "ground_state": {"method": "r²SCAN", "program": "dft", "energy_above_hull_meV_per_atom": 15, "magnetic_order": "ferromagnetic", "kind_of_order_is_decided_in_this_method": false}, "notes_on_the_results": {"notes": ["The plasma frequency is 4.15 eV along c, 4.04 along a and 3.88 along b, with a root mean square of 4.02.", "The resistivity times λ is 12.6 × 10⁻¹⁶ Ω m² along c, 15.5 along a and 15.7 along b, with a harmonic mean of 14.5.", "The mean plasma frequency is 2.56 eV for the majority spin and 3.10 eV for the minority spin, which add in squares. In these sums the two spins have 0.40 and 0.39 states per eV and atom, with root-mean-square velocities of 3.83 and 4.68 × 10⁵ m/s. With one relaxation time, the current's spin polarisation is 19%, in favour of the minority spin.", "The remaining notes are on the crystal's structure and ground state.", "Another structure of this formula, one built by analogy in space group I4/mmm, lies 8 meV per atom below the crystal.", "The magnetic order is undecided, since the lowest states are too close to rank with confidence. DFT often gives a metal weak moments that the real one lacks, so this one's may not be real."]}, "run_times": {"this_property": ["r²SCAN single point with band energies, 8 runs (6 atoms, 630 k-points, spin-polarised): from 18 s (bands at 320 k-points) to 40 s (bands at 851 k-points) on 16 vCPUs (Intel Xeon), summing to 3.5 min.", "BoltzTraP2, band interpolation and Boltzmann transport, 4 runs (6 atoms, 12 bands): from 8 s (98 irreducible k-points) to 29 s (1,701 irreducible k-points) on 4 vCPUs (AMD EPYC), summing to 59 s.", "Together these used 59 vCPU-minutes."]}}